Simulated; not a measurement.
{"formula": "CaIn2Sn6", "space_group": "C2/m", "property": "Bader charges", "method": {"name": "r²SCAN, with Bader's analysis of the density", "program": "our DFT code", "known_error": "In our tests on over 100 crystals, our DFT code's and VASP's mean charges of an element differed by 0.01 e in the median, and by about 0.3 e at most, in perchlorates, where our DFT code's match a calculation with all the electrons."}, "notes": ["Sites are numbered by element in the order of the structure's list, and are given only where an element's atoms differ by 0.05 e or more.", "A Bader charge is not an oxidation state: in a salt it's usually smaller, and in an alloy it also counts how the atoms share the space.", "Our own script averages the atoms' charges, and gives any maximum of the density on a bond between two like atoms of a non-metal or metalloid to those atoms.", "Electrons between the atoms, as in an electride, count as an atom's unless the density has a maximum there.", "The values leave out spin–orbit coupling.", "The remaining notes are on the crystal's structure and ground state.", "r²SCAN puts grey tin, the reference for Sn, about 0.1 eV per atom too far below white tin, the metal (against the real difference in Mehl et al., arXiv:2010.07168). So a metal's formation energy can be about 0.1 eV too high for each Sn atom, as our fit to measured intermetallics also finds, with a wide scatter. That changes its energy above the hull only where elemental Sn is a competing phase."], "values": {"mean_charges_e": {"Ca": 1.36, "In": 0.02, "Sn": -0.23}, "charges_of_unlike_sites_e": {"Sn1": -0.27, "Sn2": -0.22}, "mean_basin_volumes_Å3": {"Ca": 15.3, "In": 27.2, "Sn": 29.5}}, "structure": {"cell": {"a": 6.732, "b": 16.27, "c": 4.761, "beta": 108.87}, "sites": [["Ca", "2a", 0, 0, 0], ["In", "4h", 0, 0.1594, 0.5], ["Sn", "4i", 0.3645, 0, 0.6871], ["Sn", "8j", 0.1607, 0.3314, 0.8379]], "relaxed_in": "r²SCAN", "starting_structure": "a calculated one from the Alexandria database"}, "ground_state": {"method": "r²SCAN", "program": "our DFT code", "energy_above_hull_meV_per_atom": 142, "magnetic_order": "none"}, "run_times": {"this_property": ["Our DFT code, r²SCAN single point with Bader charges (9 atoms, 384 k-points): 13 s on 16 vCPUs (AMD EPYC)."]}}